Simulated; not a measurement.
{"formula": "La2Pd3PtIn2", "space_group": "P3m1", "property": "plasma frequency and Fermi velocity", "method": {"name": "r²SCAN", "program": "The DFT code and BoltzTraP2 26.3.1", "known_error": "In our tests on 28 metals, its plasma frequencies missed the measured ones by 13% in the median and were mostly too high, most of all in the magnets Fe and FeSn, at 1.7 and 2.6 times the measured."}, "notes": ["BoltzTraP2 interpolated the bands from 136 irreducible k-points. The sums over the Fermi surface are at 300 K, without spin–orbit coupling. The plasma frequency is Drude's, unscreened. All electrons are taken to have one mean free path λ, which isn't calculated. Correlations that make electrons heavier are left out."], "values": {"plasma_frequency_eV": 4.34, "rms_fermi_velocity_1e5_m_per_s": 5.84, "resistivity_times_mean_free_path_1e-16_ohm_m2": 16.2, "lowest_plasma_frequency_eV": 2.85, "highest_plasma_frequency_eV": 4.91, "resistivity_times_mean_free_path_along_best_axis_1e-16_ohm_m2": 12.8, "resistivity_times_mean_free_path_along_worst_axis_1e-16_ohm_m2": 34.3}, "structure": {"cell": {"a": 4.653, "c": 9.42}, "sites": [["La", "1a", 0, 0, 0], ["La", "1b", "1/3", "2/3", 0.4929], ["Pd", "1a", 0, 0, 0.3301], ["Pd", "1a", 0, 0, 0.6689], ["Pd", "1b", "1/3", "2/3", 0.8168], ["Pt", "1b", "1/3", "2/3", 0.1668], ["In", "1c", "2/3", "1/3", 0.2441], ["In", "1c", "2/3", "1/3", 0.7445]], "relaxed_in": "r²SCAN", "starting_structure": "a calculated one from the Open Quantum Materials Database"}, "ground_state": {"method": "r²SCAN", "program": "dft", "energy_above_hull_meV_per_atom": 18, "magnetic_order": "none"}, "notes_on_the_results": {"notes": ["The plasma frequency is 4.91 eV in the ab plane and 2.85 along c, with a root mean square of 4.34. On their own k-mesh, these sums have 0.47 states per eV and atom at the Fermi level.", "The resistivity times λ is 12.8 × 10⁻¹⁶ Ω m² in the ab plane and 34.3 along c, with a harmonic mean of 16.2."]}, "run_times": {"this_property": ["r²SCAN single point with band energies (8 atoms, 375 k-points, bands at 58 k-points): 30 s on 4 vCPUs (AMD EPYC).", "r²SCAN single point with band energies, 2 runs (8 atoms, 375 k-points): 13 s (bands at 136 k-points) and 24 s (bands at 320 k-points) on 16 vCPUs (AMD EPYC).", "BoltzTraP2, band interpolation and Boltzmann transport, 2 runs (8 atoms, 5 bands): 6 s (136 irreducible k-points) and 7 s (58 irreducible k-points) on 4 vCPUs (AMD EPYC).", "Together these used 13 vCPU-minutes."]}}